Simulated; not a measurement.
{"formula": "Sr3(BO3)P", "space_group": "P6_3/mmc", "property": "refractive index and optical absorption", "method": {"name": "r²SCAN by independent particles, moved to HSE06's gap, without excitons, local fields, phonons or spin–orbit coupling", "program": "dft", "known_error": "In our tests on 54 crystals with direct gaps over 1.2 eV, it missed the refractive index measured below the gap by 3% on average, while Abbe numbers were about a quarter too high, and absorption near the edge was often only half the measured."}, "notes": ["Local fields, which are strong in a molecule or a molecular ion, would lower the index most along its bonds, and can halve the birefringence.", "The onsets share the error of HSE06's gap. In our tests on 150 semiconductors to which it gave 1 to 4 eV, HSE06 missed the measured gap by 0.3 eV on average, and was up to about 1 eV too narrow in ionic ones.", "The remaining notes are on the crystal's structure and ground state.", "The gap in r²SCAN is typically 20 to 30% too narrow, by our tests."], "values": {"refractive_index_at_long_wavelengths": 2.11, "electronic_permittivity": 4.43, "refractive_index_at_589_nm": 2.24, "refractive_index_at_589_nm_by_polarisation": {"across c": 2.28, "along c": 2.16}, "birefringence_at_long_wavelengths": 0.073, "birefringence_at_589_nm": 0.112, "abbe_number": 10, "onset_of_direct_absorption_at_1_per_μm_eV": 3.37, "onset_above_band_gap_eV": 0.45, "onset_of_direct_absorption_at_10_per_μm_eV": 3.48, "direct_absorption_at_589_nm_per_μm": 0, "efficiency_of_an_ideal_solar_cell_0.5_μm_thick_by_direct_absorption_percent": 1.8}, "structure": {"cell": {"a": 5.262, "c": 12.742}, "sites": [["Sr", "2b", 0, 0, 0.25], ["Sr", "4f", "1/3", "2/3", 0.6009], ["B", "2c", "1/3", "2/3", 0.25], ["P", "2a", 0, 0, 0], ["O", "6h", 0.4845, 0.969, 0.25]], "relaxed_in": "r²SCAN", "starting_structure": "a measured one from the Crystallography Open Database"}, "ground_state": {"method": "r²SCAN", "program": "dft", "energy_above_hull_meV_per_atom": 0, "magnetic_order": "none"}, "notes_on_the_results": {"notes": ["Every transition is moved up by 0.47 eV, which makes the least direct gap 3.16 eV, as in HSE06. The band gap in HSE06 is 2.91 eV, and without phonons nothing is absorbed between the two.", "The transition across r²SCAN's least direct gap, at M, is weak: its Kane energy 2|p|²/m is 0.02 eV, as a mean over polarisations (0.00 across c and 0.05 along c). The first transition at that point whose mean Kane energy is 1 eV or more lies 0.59 eV higher.", "The polarisations' onsets lie close together: their spread, from where one reaches 1 per μm to where all do, is 0.05 eV.", "Up to 10 eV, the mean ε₂, smoothed, has 6 peaks, of which the lowest in energy and the most prominent are 5.5 at 3.8 eV, 5.8 at 4.3 eV, 5.7 at 4.9 eV and 4.1 at 7.3 eV.", "Sunlight (AM1.5G) offers 2.4 mA/cm² above the band gap of 2.91 eV, of which a film 500 nm thick on a mirror, with no reflection at its front, absorbs 0.7. With only the radiative loss of a perfect absorber with that gap, a film's efficiency would be 1.8%."]}, "run_times": {"this_property": ["HSE06 single point with band energies (16 atoms, 50 k-points, bands at 2 k-points): 54 s on 16 vCPUs (AMD EPYC).", "r²SCAN single point with independent-particle optics, 2 runs (16 atoms, 81 k-points): 16 s (1 k-point for the optics, 59 empty bands) and 4.0 min (90 empty bands) on 4 vCPUs.", "Together these used 31 vCPU-minutes."]}}